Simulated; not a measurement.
{"formula": "LiSr3SbO6", "space_group": "R-3c", "property": "band gap", "method": {"name": "HSE06, without phonons or spin–orbit coupling, but for the values that name the coupling", "program": "dft"}, "notes": ["The change that spin–orbit coupling makes to the gap is from HSE06 made self-consistent with it.", "Coordinates of k are in the reciprocal axes of the conventional cell."], "structure": {"cell": {"a": 9.785, "c": 11.204}, "sites": [["Li", "6a", 0, 0, 0.25], ["Sr", "18e", 0.3517, 0, 0.25], ["Sb", "6b", 0, 0, 0], ["O", "36f", 0.0236, 0.1757, 0.3953]], "relaxed_in": "r²SCAN", "starting_structure": "a calculated one from the Materials Project"}, "values": {"band_gap_eV": 5.06, "gap_type": "indirect", "valence_top_at": "zone-boundary point k = (0.5, 0.5, 0)", "conduction_bottom_at": "Γ", "least_direct_gap_eV": 5.41, "least_direct_gap_at": "Γ", "band_gap_with_spin_orbit_eV": 5.06, "least_direct_gap_with_spin_orbit_eV": 5.4}, "ground_state": {"method": "r²SCAN", "program": "dft", "energy_above_hull_meV_per_atom": 0, "band_gap_eV": 4.06, "band_gap_with_spin_orbit_eV": 4.06, "magnetic_order": "none"}, "notes_on_the_results": {"on_the_method": {"known_error": "In our tests on crystals other than halides to which it gave 4 to 6 eV, HSE06 missed 14 measured band gaps by 0.4 eV on average, nearly always too narrow, and 28 edges of absorption by as much, either way."}}, "run_times": {"this_property": ["HSE06 single point with band energies, 2 runs (22 atoms, 3×3×3 k-mesh): 23 s (bands at 1 k-point) and 25 s (bands at 3 k-points) on 16 vCPUs (AMD EPYC).", "HSE06+SOC single point with band energies (22 atoms, 3×3×3 k-mesh, bands at 1 k-point): 87 s on 32 vCPUs (AMD EPYC).", "Together these used 59 vCPU-minutes."]}}